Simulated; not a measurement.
{"formula": "DyMoC2", "space_group": "Pnma", "property": "plasma frequency and Fermi velocity", "method": {"name": "r²SCAN", "program": "Our DFT code and BoltzTraP2 26.3.1", "known_error": "In our tests on 28 metals, its plasma frequencies missed the measured ones by 13% in the median and were mostly too high, most of all in the magnets Fe and FeSn, at 1.7 and 2.6 times the measured."}, "notes": ["BoltzTraP2 interpolated the bands from 1170 irreducible k-points. The sums over the Fermi surface are at 300 K, without spin–orbit coupling. The plasma frequency is Drude's, unscreened. All electrons are taken to have one mean free path λ, which isn't calculated. Correlations that make electrons heavier are left out.", "The remaining notes are on the crystal's structure and ground state.", "Dy is calculated as trivalent, with its 4f electrons held in the core, so their moment and levels are left out. Its PAW file is pslibrary's, regenerated with an added f projector that was set by agreement with VASP."], "structure": {"cell": {"a": 5.696, "b": 3.385, "c": 10.751}, "sites": [["Dy", "4c", 0.0872, 0.25, 0.1378], ["Mo", "4c", 0.401, 0.25, 0.8898], ["C", "4c", 0.1577, 0.25, 0.7527], ["C", "4c", 0.222, 0.25, 0.4828]], "relaxed_in": "r²SCAN", "starting_structure": "a calculated one from the Materials Project"}, "values": {"plasma_frequency_eV": 3.26, "rms_fermi_velocity_1e5_m_per_s": 4.04, "resistivity_times_mean_free_path_1e-16_ohm_m2": 20.6, "lowest_plasma_frequency_eV": 2.76, "highest_plasma_frequency_eV": 3.82, "resistivity_times_mean_free_path_along_best_axis_1e-16_ohm_m2": 16.3, "resistivity_times_mean_free_path_along_worst_axis_1e-16_ohm_m2": 26.8}, "ground_state": {"method": "r²SCAN", "program": "our DFT code", "energy_above_hull_meV_per_atom": 21, "magnetic_order_without_4f_moments": "none"}, "notes_on_the_results": {"notes": ["The plasma frequency is 3.82 eV along b, 3.12 along c and 2.76 along a, with a root mean square of 3.26. On their own k-mesh, these sums have 0.32 states per eV and atom at the Fermi level.", "The resistivity times λ is 16.3 × 10⁻¹⁶ Ω m² along b, 21.1 along c and 26.8 along a, with a harmonic mean of 20.6."]}, "run_times": {"this_property": ["Our DFT code, r²SCAN single point with band energies, 7 runs (16 atoms, 216 k-points): from 13 s (bands at 78 k-points) to 34 s (bands at 1,170 k-points) on 16 vCPUs (AMD EPYC), summing to 2.3 min.", "BoltzTraP2, band interpolation and Boltzmann transport, 4 runs (16 atoms, 6 bands): from 5 s (78 irreducible k-points) to 13 s (1,170 irreducible k-points) on 4 vCPUs (AMD EPYC), summing to 29 s.", "Together these used 39 vCPU-minutes."]}}